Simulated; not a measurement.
{"formula": "GaP0.75As0.25", "space_group": "P6_3mc", "property": "random alloy", "of": {"alloy": "GaP1-xAsx", "x": 0.25}, "method": {"name": "r²SCAN on a special quasirandom cell of 112 atoms, at 0 K and without the entropy of mixing; the gap is HSE06's without spin–orbit coupling, self-consistent on one k-point, plus what a dense mesh adds in the end members, and with degenerate band edges averaged", "program": "The DFT code, and icet 4.0 for the arrangement", "known_error": "In our tests on 14 alloys of tetrahedral semiconductors, the gap (with spin–orbit coupling, where that was calculated) was on average 0.2 eV narrower than the measured one (mostly at low temperature); outside the nitrides the bowing was on average 0.1 eV off, and usually too small; and six alloys' interaction parameters lay on average 0.03 eV from those fitted to phase diagrams, usually above."}, "notes": ["A point with no name holds a band edge of an end member, and in the alloy may lie on a valley's slope.", "The distances are means over each shared site's 4 nearest atoms.", "Coordinates of k are in the reciprocal axes of the conventional cell."], "structure": {"cell": {"a": 3.879, "c": 6.399}, "sites": [["Ga", "2b", "1/3", "2/3", 0], [{"P": 0.75, "As": 0.25}, "2b", "1/3", "2/3", 0.3738]], "relaxed_in": "r²SCAN", "starting_structure": "one between the relaxed GaP and GaAs, both begun in the structure of GaP, which is a calculated one from the Open Quantum Materials Database"}, "values": {"band_gap_eV": 1.96, "band_gap_with_spin_orbit_eV": 1.91, "gap_type": "direct", "valence_top_at": "Γ", "conduction_bottom_at": "Γ", "gaps_to_the_conduction_edge_at_other_points_eV": {"near k = (0.45, 0, 0.33)": 2.07, "M": 2.12}, "end_members_gaps_in_this_structure_eV": {"GaP": 2.17, "GaAs": 1.35}, "mixing_energy_meV_per_atom": 4.6, "interaction_parameter_eV_per_shared_site": 0.049, "formation_energy_eV_per_atom": -0.493, "density_g_per_cm3": 4.45, "volume_Å3_per_atom": 20.84, "volume_above_vegards_law_percent": -0.1, "mean_nearest_neighbour_distances_Å": {"Ga–P": 2.37, "Ga–As": 2.43}}, "measured": ["Measured on GaP0.75As0.25 (alloy, F-43m): band gap 2.12 eV (300 K, indirect, single-crystal epitaxial film, optical measurement)."], "ground_state": {"method": "r²SCAN", "program": "dft", "energy_above_hull_meV_per_atom": 15}, "notes_on_the_results": {"notes": ["The gap with spin–orbit coupling is HSE06's, less the 0.05 eV that the coupling takes from r²SCAN's gap in this cell.", "Among measured and predicted phases the hull is of GaP (F-43m) and GaAs (F-43m), and lies 10 meV per atom below the end members in this structure, from which the mixing energy is taken.", "The structure is the supercell's average, in GaP's symmetry, and the atoms lie up to 0.10 Å from its sites. A learned potential took the relaxation's first steps, and DFT finished it.", "The formation energy is relative to α-Ga, black P (measured enthalpies usually start from red P or else from white P, which lies higher) and black As (not its usual form)."]}, "run_times": {"this_property": ["r²SCAN single point, 2 runs (4 atoms): 3 s (600 k-points) and 4 s (144 k-points, spin-polarised) on 4 vCPUs.", "r²SCAN relaxation (4 atoms, 144 k-points, 4 steps): 3 s on 4 vCPUs (Intel Xeon 6975P-C).", "r²SCAN single point with band energies, 3 runs (4 atoms, 144 k-points): from 8 s (bands at 88 k-points) to 8 s (bands at 15 k-points) on 4 vCPUs, summing to 24 s.", "The learned potential PET-MAD, first guess at the structure, which DFT may not use (4 atoms): 12 s on 4 vCPUs (AMD EPYC).", "r²SCAN single point, 4 runs (4 atoms): from 7 s (144 k-points, spin-polarised) to 15 s (224 k-points) on 4 vCPUs (Intel Xeon), summing to 39 s.", "r²SCAN relaxation (4 atoms, 320 k-points, 4 steps): 7 s on 4 vCPUs (Intel Xeon).", "r²SCAN relaxation (112 atoms, 2×2×2 k-mesh, 4 steps): 3.0 min on 16 vCPUs (Intel Xeon).", "r²SCAN single point with band energies, 4 runs (4 atoms): from 4 s (28 k-points, bands at 3 k-points) to 7 s (320 k-points, bands at 128 k-points) on 4 vCPUs (Intel Xeon), summing to 22 s.", "r²SCAN single point with band energies (112 atoms, 1 k-point, bands at 10 k-points): 2.0 min on 16 vCPUs (Intel Xeon).", "The learned potential PET-MAD, relaxations of the shaken end members, with the choice of their supercell (112 atoms): 56 s on 4 vCPUs (AMD EPYC).", "HSE06 single point with band energies, 4 runs (4 atoms, bands at 3 k-points): from 8 s (28 k-points) to 34 s (196 k-points) on 16 vCPUs, summing to 80 s.", "icet and the learned potential PET-MAD, search for a special quasirandom structure, and its relaxation to start DFT from (112 atoms): 45 s on 4 vCPUs (AMD EPYC).", "r²SCAN+SOC single point with band energies, 2 runs (4 atoms, 28 k-points, bands at 3 k-points): 10 to 14 s each on 4 vCPUs (Intel Xeon).", "r²SCAN+SOC single point with band energies (112 atoms, 1 k-point, bands at 1 k-point): 2.5 min on 16 vCPUs (Intel Xeon).", "HSE06 single point with unfolded bands (112 atoms, 1 k-point, bands at 3 k-points): 51 min on 32 vCPUs (Intel Xeon).", "Together these used 30 vCPU-hours.", "Its runs, timed or not, include those on its pure end members."]}}